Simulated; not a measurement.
{"formula": "CaAu4ZnIn2", "space_group": "R-3m", "property": "optical response and colour of a metal", "method": {"name": "r²SCAN", "program": "dft", "known_error": "In our tests on 21 metals, its reflectance near 633 nm missed the measured one by 4 percentage points in the median, but by 19 to 28 in copper, TiN and AuAl₂, and in an earlier test by 38 in VN."}, "notes": ["The spectrum is that of independent particles, without local fields or spin–orbit coupling. The free electrons' damping isn't calculated, but taken as 0.1 eV. The transitions between bands are smeared by 0.1 eV, and their lifetimes, which would smooth peaks and dips, are left out.", "A reflectance is a flat surface's at normal incidence, and the colour is that of its mirror reflection in daylight. They and ε are means over polarisations. The film is free-standing and has that mean ε, and the sunlight is AM1.5G. The sphere is far smaller than the wavelength, and a value for a range is a mean over photon energy. The dip is the lowest clear local minimum from 390 to 750 nm, and its place is only rough.", "r²SCAN puts the filled d bands of Au too high, so any transitions from them begin too low, in a true metal by some tenths of an eV.", "The lowest plasmon is taken as the first energy at which ε₁ rises through zero with an ε₂ under 2, or under 5 if that zero is sharp. The strongest peak of energy loss can lie far higher. Over 8 eV ε₁ often grazes zero, so the plasmon can be many eV wide, and another zero could have counted. Its energy hasn't been tested against measurement."], "structure": {"cell": {"a": 4.62, "c": 26.588}, "sites": [["Ca", "3a", 0, 0, 0], ["Au", "6c", 0, 0, 0.1393], ["Au", "6c", 0, 0, 0.3959], ["Zn", "3b", 0, 0, 0.5], ["In", "6c", 0, 0, 0.2482]], "relaxed_in": "r²SCAN", "starting_structure": "a calculated one from the Alexandria database"}, "values": {"unscreened_plasma_energy_of_free_electrons_eV": 6.39, "least_unscreened_plasma_energy_over_polarisations_eV": 4.76, "polarisation_of_plasmon_and_onset": "across c", "lowest_plasmon_eV": 10.84, "interband_onset_eV": null, "reflectance_percent": {"450 nm": 76, "550 nm": 71, "633 nm": 69, "650 nm": 70}, "permittivity_at_633_nm": {"ε1": -12, "ε2": 24}, "dip_in_reflectance": {"wavelength_nm": 610, "reflectance_percent": 69}, "interband_ε2": {"0.5 eV": 66, "0.75 eV": 50, "1 eV": 42, "1.25 eV": 26, "1.5 eV": 21, "2 eV": 23, "3 eV": 6.7, "5 eV": 4.1}, "plasmonic_quality_−ε1/ε2_at_633_nm": 0.52, "colour_CIELAB": {"L*": 87, "a*": 0, "b*": -3, "C*": 3}, "sunlight_absorbed_by_an_opaque_piece_percent": 26, "daylight_through_a_10_nm_film_percent": 18, "width_of_hyperbolic_range_eV": 0.0, "absorption_of_a_small_sphere_in_water_um2_per_um3": {"400 to 700 nm": 13, "700 to 1350 nm": 3.2}, "mean_interband_ε2_from_800_to_2500_nm": 39}, "ground_state": {"method": "r²SCAN", "program": "dft", "energy_above_hull_meV_per_atom": 74, "magnetic_order": "none"}, "notes_on_the_results": {"notes": ["The free electrons' plasma energy is 6.39 eV (7.1 across c and 4.8 along c). The plasmon is given for light polarised across c, where the crystal conducts best. With the transitions between bands, the lowest plasmon lies at 10.84 eV, where that polarisation's ε₁ rises through zero and ε₂, with the free electrons' part, is 1.3.", "For light polarised across c, the ε₂ of the transitions between bands is already over 1 at 0.3 eV, the lowest energy that is looked at, so no onset is given. A clear window, in which it stays under 1 just above the plasmon, is looked for only where the plasmon lies under 5 eV.", "The absorption of a small sphere of it in water has no strong, clear peak between 0.5 and 5 eV, but rises to 104 μm² per μm³ by 5 eV. The sphere's plasmon needs ε₁ near −3.5 and a small ε₂.", "From 7.30 eV to 8 eV, the highest that is looked at, ε₁ is negative for one polarisation and positive for another, and that is the widest of several such stretches. But to count as hyperbolic it has to be larger in size than ε₂ in both, and no such range is 0.05 eV wide. Within that stretch it comes nearest at 7.56 eV, where ε is −0.46 + 2.9i across c and 0.44 + 2.8i along c."]}, "run_times": {"this_property": ["r²SCAN single point with independent-particle optics (8 atoms, 400 k-points, 117 bands, k·p interpolation between the k-points): 93 s on 4 vCPUs (AMD EPYC)."]}}